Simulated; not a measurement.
{"formula": "Pd8Zn3P2", "space_group": "Cmmm", "property": "optical response and colour of a metal", "method": {"name": "r²SCAN", "program": "dft", "known_error": "In our tests on 21 metals, its reflectance near 633 nm missed the measured one by 4 percentage points in the median, but by 19 to 28 in copper, TiN and AuAl₂, and in an earlier test by 38 in VN."}, "notes": ["The spectrum is that of independent particles, without local fields or spin–orbit coupling. The free electrons' damping isn't calculated, but taken as 0.1 eV. The transitions between bands are smeared by 0.1 eV, and their lifetimes, which would smooth peaks and dips, are left out.", "A reflectance is a flat surface's at normal incidence, and the colour is that of its mirror reflection in daylight. They and ε are means over polarisations. The film is free-standing and has that mean ε, and the sunlight is AM1.5G. The sphere is far smaller than the wavelength, and a value for a range is a mean over photon energy.", "The lowest plasmon is taken as the first energy at which ε₁ rises through zero with an ε₂ under 2, or under 5 if that zero is sharp. The strongest peak of energy loss can lie far higher. Over 8 eV ε₁ often grazes zero, so the plasmon can be many eV wide, and another zero could have counted. Its energy hasn't been tested against measurement."], "caution": "The crystal's structure or ground state is in some doubt; see the notes after the results.", "structure": {"cell": {"a": 8.051, "b": 12.482, "c": 3.906}, "sites": [["Pd", "4i", 0, 0.1195, 0], ["Pd", "4i", 0, 0.3456, 0], ["Pd", "8q", 0.2552, 0.1377, 0.5], ["Zn", "2c", 0.5, 0, 0.5], ["Zn", "4g", 0.2621, 0, 0], ["P", "4j", 0, 0.2347, 0.5]], "relaxed_in": "r²SCAN", "starting_structure": "a calculated one from the Alexandria database"}, "values": {"unscreened_plasma_energy_of_free_electrons_eV": 4.12, "least_unscreened_plasma_energy_over_polarisations_eV": 3.78, "polarisation_of_plasmon_and_onset": "along a", "lowest_plasmon_eV": 15.38, "interband_onset_eV": null, "reflectance_percent": {"450 nm": 47, "550 nm": 56, "633 nm": 61, "650 nm": 61}, "permittivity_at_633_nm": {"ε1": -6.9, "ε2": 19}, "interband_ε2": {"0.5 eV": 49, "0.75 eV": 46, "1 eV": 46, "1.25 eV": 35, "1.5 eV": 28, "2 eV": 18, "3 eV": 12, "5 eV": 5.6}, "plasmonic_quality_−ε1/ε2_at_633_nm": 0.37, "colour_CIELAB": {"L*": 80, "a*": 2, "b*": 9, "C*": 9}, "sunlight_absorbed_by_an_opaque_piece_percent": 39, "daylight_through_a_10_nm_film_percent": 30, "width_of_hyperbolic_range_eV": 0.0, "absorption_of_a_small_sphere_in_water_um2_per_um3": {"400 to 700 nm": 19, "700 to 1350 nm": 4.5}, "mean_interband_ε2_from_800_to_2500_nm": 40}, "ground_state": {"method": "r²SCAN", "program": "dft", "energy_above_hull_meV_per_atom": 70, "magnetic_order": "none"}, "notes_on_the_results": {"notes": ["The free electrons' plasma energy is 4.12 eV (4.4 along a, 3.8 along b and 4.1 along c). The plasmon is given for light polarised along a, where the crystal conducts best. That polarisation's ε₁ first rises through zero at 0.90 eV, but with an ε₂ of 35 that is too damped to count as a plasmon. The lowest zero that is sharp, or has little loss, is the plasmon at 15.38 eV.", "For light polarised along a, the ε₂ of the transitions between bands is already over 1 at 0.3 eV, the lowest energy that is looked at, so no onset is given. A clear window, in which it stays under 1 just above the plasmon, is looked for only where the plasmon lies under 5 eV.", "At 633 nm, depending on the polarisation, it reflects 59% along a, 64% along b and 59% along c, a contrast of 5 points.", "The absorption of a small sphere of it in water has no strong, clear peak between 0.5 and 5 eV, but rises to 83 μm² per μm³ by 5 eV. The sphere's plasmon needs ε₁ near −3.5 and a small ε₂.", "From 7.20 eV to 8 eV, the highest that is looked at, ε₁ is negative for one polarisation and positive for another, and that is the widest of several such stretches. But to count as hyperbolic it has to be larger in size than ε₂ in both, and no such range is 0.05 eV wide. Within that stretch it comes nearest at 7.60 eV, where ε is 0.18 + 4.1i along a, −0.60 + 4.1i along b and 0.38 + 3.9i along c.", "The remaining notes are on the crystal's structure and ground state.", "The crystal's relaxation moved far from the starting structure."]}, "run_times": {"this_property": ["r²SCAN single point with independent-particle optics (13 atoms, 324 k-points, 197 bands, k·p interpolation between the k-points): 2.1 min on 4 vCPUs (AMD EPYC)."]}}